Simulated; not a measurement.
{"formula": "K2SiO3", "space_group": "P2_1/c", "property": "relaxed structure and ground state", "method": {"name": "BEEF-vdW", "program": "VASP 6.6.1", "in_general": "The crystal is relaxed with density functional theory in VASP, a plane-wave PAW code, using BEEF-vdW, a nonlocal van der Waals functional that was trained on molecules, solids and surfaces, with spin. DFT starts from a learned potential's guess (PET-MAD or PET-OMat) where that lies near the starting structure, and from the starting structure too where the guess goes far. A few collinear magnetic orders are tried wherever a moment survives, and the relaxation keeps the starting symmetry unless such an order lowers it. All this is at 0 K, for perfectly ordered crystals, without zero-point energy, spin–orbit coupling or a Hubbard U. VASP gives the energies, forces and stresses, and our own optimiser moves the atoms and the cell, with the stress corrected for the finite cutoff."}, "structure": {"cell": {"a": 6.371, "b": 13.088, "c": 16.02, "beta": 107.49}, "sites": [["K", "4e", 0.0141, 0.1097, 0.4182], ["K", "4e", 0.1092, 0.1209, 0.8623], ["K", "4e", 0.1199, 0.693, 0.3011], ["K", "4e", 0.2746, 0.5839, 0.5284], ["K", "4e", 0.3466, 0.5065, 0.7813], ["K", "4e", 0.4288, 0.6496, 0.9949], ["Si", "4e", 0.1721, 0.1236, 0.6375], ["Si", "4e", 0.2742, 0.1504, 0.1045], ["Si", "4e", 0.4651, 0.244, 0.2877], ["O", "4e", 0.0609, 0.5896, 0.8508], ["O", "4e", 0.1044, 0.062, 0.1142], ["O", "4e", 0.1313, 0.2386, 0.5863], ["O", "4e", 0.2836, 0.7344, 0.6548], ["O", "4e", 0.283, 0.0468, 0.5838], ["O", "4e", 0.3024, 0.195, 0.3375], ["O", "4e", 0.3506, 0.1462, 0.7382], ["O", "4e", 0.3983, 0.1319, 0.0319], ["O", "4e", 0.468, 0.1683, 0.2023]], "relaxed_in": "BEEF-vdW", "starting_structure": "a measured one from the Crystallography Open Database", "before_relaxation": {"space_group": "P2_1/c", "cell": {"a": 6.27, "b": 12.808, "c": 15.788, "beta": 107.47}, "sites": [["K", "4e", 0.0203, 0.1136, 0.4194], ["K", "4e", 0.1092, 0.1185, 0.8619], ["K", "4e", 0.1189, 0.6938, 0.3005], ["K", "4e", 0.2738, 0.5856, 0.5283], ["K", "4e", 0.3442, 0.5062, 0.7802], ["K", "4e", 0.4253, 0.645, 0.9961], ["Si", "4e", 0.1718, 0.1206, 0.6372], ["Si", "4e", 0.2729, 0.1506, 0.1034], ["Si", "4e", 0.467, 0.245, 0.2875], ["O", "4e", 0.0604, 0.5869, 0.8501], ["O", "4e", 0.1018, 0.0627, 0.1131], ["O", "4e", 0.1327, 0.2363, 0.5846], ["O", "4e", 0.28, 0.7324, 0.655], ["O", "4e", 0.2825, 0.0426, 0.5838], ["O", "4e", 0.3049, 0.1966, 0.3375], ["O", "4e", 0.3492, 0.1441, 0.7373], ["O", "4e", 0.3991, 0.1306, 0.0325], ["O", "4e", 0.4681, 0.1689, 0.2026]]}}, "values": {"volume_Å3_per_atom": 17.7, "density_g_per_cm3": 2.41, "formation_energy_eV_per_atom": -2.363, "band_gap_eV": 3.71, "least_direct_gap_eV": 3.71, "magnetic_order": "none"}, "measured": ["Measured at an unlisted temperature: a = 6.270 Å, b = 12.808 Å, c = 15.788 Å and β = 107.47° (Revue de Chimie Minerale 18, 593, 1981; COD 1530995). The relaxed volume is 5.3% larger. In the measured cell, the relaxed fractional coordinates put every atom within 0.07 Å of its measured place."], "notes_on_the_results": {"notes": ["Relaxed K₂SiO₃: space group P2_1/c, 72 atoms in the primitive cell, 17.70 Å³ per atom, 2.41 g/cm³", "Neighbours: K1 has 6 O at 2.78 to 3.07 Å. K2 has 6 O (5 at 2.79 to 2.87 and 1 at 3.28 Å). K3 has 8 O (6 at 2.66 to 3.01 and 2 at 3.50 to 3.56 Å) and 3 Si (1 at 3.34, 1 at 3.36 and 1 at 3.42 Å) [1 more O at 3.74 Å]. K4 has 5 O at 2.62 to 2.93 Å [1 more O at 3.55 Å]. K5 has 6 O at 2.64 to 2.83 Å [1 more O at 3.56 Å]. K6 has 6 O at 2.78 to 3.34 Å [2 more O at 3.60 to 3.62 Å]. Si1, Si2 and Si3 have 4 O at 1.61 to 1.70 Å [SiO₄ tetrahedron, angles 103 to 117°]. O1, O4 and O8 have 1 Si at 1.61 Å and 5 K at 2.62 to 3.50 Å. O2 and O6 have 1 Si at 1.62 Å and 5 K at 2.76 to 2.93 Å. O3, O7 and O9 have 2 Si at 1.69 to 1.70 Å (130 to 133° apart) and 2 K at 2.66 to 3.07 Å. O5 has 1 Si at 1.62 Å and 5 K (4 at 2.73 to 2.86 and 1 at 3.21 Å). The shortest Si–Si distance is 3.07 Å, K–Si 3.30 Å and K–K 3.44 Å.", "Formation energy: −2.363 eV per atom, from bcc K (space group Im-3m), Si (space group Fd-3m) and O₂ molecules.", "Magnetism: no moments survive from a start with parallel spins.", "Band gap (BEEF-vdW): 3.71 eV, direct, at Γ. The valence bands are as high at the zone-boundary point k = (0, 0.5, 0.5), to within 0.01 eV. Here k is in the reciprocal axes of the conventional cell."]}, "run_times": {"this_calculation": ["The learned potential PET-MAD, first guess at the structure, which DFT may not use (72 atoms): 20 s on 4 vCPUs (AMD EPYC).", "VASP, BEEF-vdW single point, 2 runs (72 atoms): 8.9 min (4 k-points, spin-polarised, light settings) and 22 min (20 k-points) on 32 vCPUs.", "The learned potential PET-OMat, finite-difference Hessian to precondition DFT's relaxation (72 atoms): 19 s on 4 vCPUs (Intel Xeon).", "VASP, BEEF-vdW relaxation (72 atoms, 4 k-points, 3 steps): 20 min on 32 vCPUs (AMD EPYC).", "VASP, BEEF-vdW single point with band energies (72 atoms, 8 k-points, bands at 38 k-points): 38 min on 32 vCPUs (Intel Xeon).", "Together these used 47 vCPU-hours."]}}